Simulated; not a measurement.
{"formula": "Zr3PS3", "space_group": "I4_132", "property": "spin–orbit splittings at the band edges", "method": {"name": "r²SCAN with spin–orbit coupling", "program": "dft", "known_error": "In our tests on 11 semiconductors with no atom heavier than tellurium, r²SCAN's split-off energies were typically 5% under the measured ones (in Carrier and Wei, arXiv:cond-mat/0403409), while its gaps are usually too narrow, and its spin splittings have had only one test against measurement (Sakano et al., arXiv:1205.3005)."}, "notes": ["The bands, and so the gap, were made self-consistent with spin–orbit coupling, with no atom moved.", "Coordinates of k are in the reciprocal axes of the conventional cell."], "caution": "The crystal's structure or ground state is in some doubt; see the notes after the results.", "values": {"r²SCAN_gap_without_the_coupling_eV": 0.12, "r²SCAN_gap_with_the_coupling_eV": 0.1, "valence_top_at": "near k = (0.33, 0, 0)", "conduction_bottom_at": "near k = (0.6, 0.4, 0)", "valence_spin_splitting_meV": 32, "conduction_spin_splitting_meV": 4}, "structure": {"cell": {"a": 10.423}, "sites": [["Zr", "24g", 0.125, 0.12, 0.37], ["P", "8a", 0.125, 0.125, 0.125], ["S", "24h", 0.125, 0.3762, 0.8738]], "relaxed_in": "r²SCAN", "starting_structure": "a calculated one from the Alexandria database"}, "ground_state": {"method": "r²SCAN", "program": "dft", "energy_above_hull_meV_per_atom": 0, "magnetic_order": "none"}, "notes_on_the_results": {"notes": ["Without the coupling, neither edge is a threefold level that lies clear of the other bands, so no split-off energy is given.", "Spins at the valence edge: the band's two branches lie 32 meV apart. The edge is a valley away from the k-points at which time reversal makes them meet, so it has no linear coefficient. Of such points the band comes nearest to the edge at Γ, 274 meV lower, near which its branches part by 2αk, with α of 0.18 eV Å in every direction.", "Spins at the conduction edge: the band's two branches lie 3.7 meV apart. The edge lies 0.089 Å⁻¹ from N, where time reversal makes them meet, and 45 meV lower than the band there. That is more than the splitting, so the edge has been moved by something else, and no linear coefficient describes it.", "The remaining notes are on the crystal's structure and ground state.", "In r²SCAN, a gap as narrow as this crystal's is often half the real one, or less."]}, "run_times": {"this_property": ["r²SCAN+SOC single point with band energies (28 atoms, 3×3×3 k-mesh, with a search for the band edges over many further k-points): 86 s on 16 vCPUs (AMD EPYC)."]}}